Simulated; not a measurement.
{"formula": "Nb2MnNi9", "space_group": "P4/mmm", "property": "altermagnetism and spin splitting", "method": {"name": "r²SCAN", "program": "dft", "known_error": "Its classing of a given order agreed with a second analysis for all 137 antiferromagnets in our tests, so it is as sure as the calculated order and structure."}, "notes": ["These values belong to the calculated collinear order, which may well not be the real one, and another order would have others.", "The remaining notes are on the crystal's structure and ground state.", "r²SCAN can give a metal moments that are too large, or that the real one lacks, and can choose the wrong order."], "caution": "The crystal's structure or ground state is in some doubt; see the notes after the results.", "values": {"is_altermagnet": false, "largest_spin_moment_within_a_sphere_μB": 3.85}, "structure": {"cell": {"a": 3.622, "c": 10.801}, "sites": [["Nb", "2g", 0, 0, 0.3257], ["Mn", "1a", 0, 0, 0], ["Ni", "1c", 0.5, 0.5, 0], ["Ni", "2e", 0, 0.5, 0.5], ["Ni", "2h", 0.5, 0.5, 0.3351], ["Ni", "4i", 0, 0.5, 0.1655]], "relaxed_in": "r²SCAN", "starting_structure": "a calculated one from the Alexandria database"}, "ground_state": {"method": "r²SCAN", "program": "dft", "energy_above_hull_meV_per_atom": 36, "magnetic_order": "antiferromagnetic", "kind_of_order_is_decided_in_this_method": false}, "notes_on_the_results": {"notes": ["In the calculated order, spins are parallel out to 10.24 Å, and opposed in all of the Mn–Mn pairs at 10.80 Å and in none at 10.87 Å. The real crystal's pattern can be another.", "It isn't an altermagnet, since a translation takes one spin's atoms to the other's, which makes the two spins' bands the same at every k-point. None of the orders that were searched is one.", "The remaining notes are on the crystal's structure and ground state.", "The magnetic order is undecided, since the lowest states are too close to rank with confidence."]}}